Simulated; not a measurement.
{"series": "Nb(CH3)3Cl2* → Nb(CH3)3Cl* + Cl* on NbSi₂(10-12)", "what_changes": "the layer that covers the face", "about": "These values are gathered from the members' own records, and the series may have further members that aren't given here. A pair of members is compared in the methods that have both. The methods disagree on it if two put it in opposite orders, each by more than any stated margin, and it's otherwise too close to tell if one is within that margin. Signs are counted likewise. A percentage is null where the mean size is within the margin. Agreement between methods doesn't show that they're right.", "quantities": [{"quantity": "the top above the free molecule, in eV", "methods_and_checks": ["Plane-wave PAW DFT. rev-vdW-DF2 made the structures and vibrations, from starts that learned potentials proposed, and r²SCAN+rVV10, optB88-vdW and RPBE are single points on those structures. optB88-vdW is close kin to rev-vdW-DF2, so their agreement shows little. RPBE has no dispersion, so it binds large fragments too weakly, to the slab and to each other. A star marks what is adsorbed. Energies are electronic, with no zero-point energy unless they say so. PET-MAD ran with D3 dispersion. A covered cell keeps its whole layer, and no barrier to getting through that is counted. Against 15 barriers of small molecules on Ru, Rh, Ir and NiAl, derived from measurements (three are those of functionals that match molecular beams, one of them RPBE), the mean absolute error was 0.41 eV (46% of the mean size) in rev-vdW-DF2, 0.50 (55%) in r²SCAN+rVV10, 0.35 (39%) in optB88-vdW and 0.16 (18%) in RPBE. On average rev-vdW-DF2 put the 7 from the gas 0.56 eV (77%) too low, the 5 splittings on the surface 0.29 eV (31%) too low and the 3 recombinations 0.28 eV (22%) too high. In rev-vdW-DF2, 29 differences between them of over 0.2 eV (0.87 on average) were 58% off, and 86% had the right sign. So rev-vdW-DF2 missed our pass mark (0.2 eV and 25%, with differences under 50% off and 85% right in sign). RPBE met it. Trends between faces are barely tested. No measured case had a halogen, a precursor or a large ligand, or was on Mo or a silicide. That check is of clean faces. Among spectators only two values were checked, water's binding among O on Ru and CO's barrier to burning among O on Rh (with 0.44 of a layer, against the measured 0.5), and the mean absolute error was 0.18 eV (20% of the mean size) in rev-vdW-DF2, 0.33 (37%) in r²SCAN+rVV10, 0.18 (21%) in optB88-vdW and 0.27 (30%) in RPBE. These are too few for a pass."], "members": [{"member": "none", "rev-vdW-DF2": -1.45, "r²SCAN+rVV10": -1.41, "optB88-vdW": -1.3, "RPBE": 0.6}, {"member": "N(CH3)2*, 5 in the cell, or 3.3 a nm²", "note": "Its own record lists doubts.", "rev-vdW-DF2": -0.52, "r²SCAN+rVV10": -0.64, "optB88-vdW": -0.64, "RPBE": 2.07}, {"member": "I*, 8 in the cell, or 5.2 a nm²", "note": "Its own record lists doubts. ", "rev-vdW-DF2": 1.18, "r²SCAN+rVV10": 1.27, "optB88-vdW": 1.3, "RPBE": 3.95}, {"member": "CH3*, 10 in the cell, or 6.5 a nm²", "note": "In DFT a rough band between a minimum of the reactants and one of the products showed no saddle above both, so the top is the highest minimum on it. Its own record lists doubts. ", "r²SCAN+rVV10": 1.35, "optB88-vdW": 1.29, "RPBE": 4.2}, {"member": "Cl*, 12 in the cell, or 7.8 a nm²", "note": "Its own record lists doubts. ", "rev-vdW-DF2": 2.88, "r²SCAN+rVV10": 3.25, "optB88-vdW": 2.91, "RPBE": 6.01}, {"member": "H*, 15 in the cell, or 9.8 a nm²", "note": "Its own record lists doubts. ", "rev-vdW-DF2": -0.58, "r²SCAN+rVV10": -0.29, "optB88-vdW": -0.48, "RPBE": 1.61}, {"member": "Si*, 21 in the cell, or 13.7 a nm²", "note": "Its own record lists doubts. ", "r²SCAN+rVV10": -0.14, "optB88-vdW": -0.15, "RPBE": 1.37}, {"member": "Nb*, 26 in the cell, or 16.9 a nm²", "note": "On the lowest proposed path DFT couldn't converge this step's saddle, so the barrier is only an estimate, which may be too high or too low. Its own record lists doubts. ", "r²SCAN+rVV10": -5.93, "optB88-vdW": -5.29, "RPBE": -3.18}]}]}